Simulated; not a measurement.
{"formula": "K5AsS4Br2", "space_group": "Amm2", "property": "band gap", "method": {"name": "HSE06, without phonons or spin–orbit coupling, but for the values that name the coupling", "program": "dft", "known_error": "In our tests on 150 semiconductors to which it gave 1 to 4 eV, HSE06 missed the measured gap by 0.3 eV on average, and was up to about 1 eV too narrow in ionic ones."}, "notes": ["Coordinates of k are in the reciprocal axes of the conventional cell."], "values": {"band_gap_eV": 3.39, "gap_type": "direct", "valence_top_at": "zone-boundary point k = (0, 1, 0)", "conduction_bottom_at": "zone-boundary point k = (0, 1, 0)", "least_direct_gap_eV": 3.39, "band_gap_with_spin_orbit_eV": 3.39}, "structure": {"cell": {"a": 9.571, "b": 10.552, "c": 7.639}, "sites": [["K", "2a", 0, 0, 0], ["K", "8f", 0.2682, 0.1937, 0.4712], ["As", "2b", 0.5, 0, 0.9452], ["S", "4c", 0.3147, 0, 0.1111], ["S", "4e", 0.5, 0.1644, 0.7738], ["Br", "4d", 0, 0.2285, 0.7247]], "relaxed_in": "r²SCAN+rVV10", "starting_structure": "a calculated one from the Alexandria database"}, "ground_state": {"method": "r²SCAN+rVV10", "program": "dft", "energy_above_hull_meV_per_atom": 62, "band_gap_eV": 2.54, "magnetic_order": "none"}, "notes_on_the_results": {"notes": ["The valence bands are as high at the zone-boundary point k = (0.5, 1, 0), to within 0.01 eV.", "Spin–orbit coupling doesn't change the gap in r²SCAN on this structure, and so is taken not to change HSE06's."]}, "run_times": {"this_property": ["HSE06 single point (12 atoms, 32 k-points): 13 s on 16 vCPUs (AMD EPYC).", "r²SCAN single point, 2 runs (12 atoms): 14 s (32 k-points) and 25 s (108 k-points) on 4 vCPUs (Intel Xeon).", "r²SCAN single point with band energies (12 atoms, 32 k-points, bands at 55 k-points): 21 s on 16 vCPUs (Intel Xeon).", "r²SCAN single point with band energies (12 atoms, 32 k-points, bands at 15 k-points): 20 s on 4 vCPUs (Intel Xeon).", "r²SCAN+SOC single point with band energies (12 atoms, 32 k-points, with a search for the band edges over many further k-points): 59 s on 16 vCPUs (Intel Xeon).", "Together these used 29 vCPU-minutes.", "Of these, the runs added for a study of the band edges with spin–orbit coupling (methods run: r²SCAN, r²SCAN+SOC) used 25 vCPU-minutes.", "A calculation may also rest on runs that weren't added for it."]}}